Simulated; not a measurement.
{"step": "Al(acac)* → Al* + acac*", "covered_by": "O*, 16 in the cell, or 10.9 a nm²", "abbreviations": {"acac": "acetylacetonate, C5H7O2"}, "face": "θ-CuAl₂(001)", "about": "Part of a network of reactions for the thermal atomic layer deposition of CuAl2 on itself. The slab was cut from the crystal at rev-vdW-DF2's lattice (a = 6.044, c = 4.870 Å), and is 7.1 Å thick, with its lowest 55% of atoms held and Al outermost. In rev-vdW-DF2 it had the lowest surface energy of 29 endings of 9 low-index faces that aren't polar, each in its smallest cell, at chemical potentials midway between those of the film's equilibria with its two neighbouring solids. In rev-vdW-DF2's tests of this slab with Cl, CO and an adatom, a finer k-mesh than the energies' moved an energy of adsorption by up to 0.07 eV (5.8%), a wider cell (where the site was the same) by 0.02 eV (1.8%), and more held layers by 0.10 eV (8.0%), where the percentages are of those energies' mean size. The film is taken to be this form of the crystal, though it may grow in another, or be amorphous.", "method": "Plane-wave PAW DFT in our DFT code. rev-vdW-DF2 made the structures and vibrations, from starts that learned potentials proposed, and r²SCAN+rVV10, optB88-vdW and RPBE are single points on those structures. optB88-vdW is close kin to rev-vdW-DF2, so their agreement shows little. RPBE has no dispersion, so it binds large fragments too weakly, to the slab and to each other. A star marks what is adsorbed. Energies are electronic, with no zero-point energy unless they say so. PET-MAD ran with D3 dispersion. The slab is Al64Cu24, with its lowest 48 atoms held, in a cell of 1.46 nm² by 27.5 Å, with a dipole correction. Its k-mesh is 3×3 for structures and 3×3 for energies, which are extrapolated from a Gaussian smearing of 0.2 eV. Each energy had a search for lower electronic states. rev-vdW-DF2's also tested for a magnet, and the other methods have spin only where it found one. In a bond or a structure the slab's atoms are marked (s) and the layer's (l), and z is from the slab's highest atom under the layer alone. Atoms count as bonded within 1.22 times the sum of their covalent radii plus 0.1 Å, and hollows of different stacking aren't told apart. Wavenumbers are with the slab held still, so by the reduced mass the stretch of a bond to one of its atoms is too low, by up to about half where that atom is much the lighter. The layer is held still too, so the stretch of a heavy atom's bond to one of its light atoms can be several times too low. The layer's copies are spectators, and whatever the equation names is added to them. Every structure has that same count, which stay whole on the slab but are arranged anew, and its energy is taken against the layer alone, as its own search arranged it, which needn't be the lowest way. What is added can squeeze the spectators into the rest of a small cell, which can cost more than on a wide face at this coverage. Only a metal atom that is added, bare or in a complex, may bond to spectators, and not if one of its ligands is their like. Any other bond to one counts as another species, and so as another step. Whether such a layer would form, or last at a process's temperature, isn't tested here. Each reactant and product is at its lowest found, in a cell of its own with the whole layer.", "the_layer_alone_in_rev-vdW-DF2": {"copies_by_their_bonds": {"O to 3 Al": 11, "O to 2 Al": 4, "O to 2 Al and 1 Cu": 1}, "it_rebuilds_the_face": "It moves atoms of the slab by up to about 1.8 Å."}, "search": "The learned potential PET-MAD began 32 scans, tried tops in 160 further arrangements of the spectators, and refined the lowest. DFT tried 2 of its lowest paths, and a lower one may exist. Moves between sites, of the spectators too, are taken to be faster than the step.", "known_errors": ["Against 15 barriers of small molecules on Ru, Rh, Ir and NiAl, derived from measurements (three are those of functionals that match molecular beams, one of them RPBE), the mean absolute error was 0.41 eV (46% of the mean size) in rev-vdW-DF2, 0.50 (55%) in r²SCAN+rVV10, 0.35 (39%) in optB88-vdW and 0.16 (18%) in RPBE. On average rev-vdW-DF2 put the 7 from the gas 0.56 eV (77%) too low, the 5 splittings on the surface 0.29 eV (31%) too low and the 3 recombinations 0.28 eV (22%) too high. In rev-vdW-DF2, 29 differences between them of over 0.2 eV (0.87 on average) were 58% off, and 86% had the right sign. So rev-vdW-DF2 missed our pass mark (0.2 eV and 25%, with differences under 50% off and 85% right in sign). RPBE met it. Trends between faces are barely tested. No measured case had a halogen, a precursor or a large ligand, or was on Mo or a silicide.", "In all 26 whole reactions that were checked against tabulated enthalpies (of metal halides, carbonyls and RuO₄), all four methods put the way from the gaseous precursor to the film too far uphill, by a mean 1.6 to 1.9 eV a molecule (47% to 57% of the mean size). Their spread doesn't show this error, and how it's shared among the steps is unknown.", "That check is of clean faces. Among spectators only two values were checked, water's binding among O on Ru and CO's barrier to burning among O on Rh (with 0.44 of a layer, against the measured 0.5), and the mean absolute error was 0.18 eV (20% of the mean size) in rev-vdW-DF2, 0.33 (37%) in r²SCAN+rVV10, 0.18 (21%) in optB88-vdW and 0.27 (30%) in RPBE. These are too few for a pass.", "A lower arrangement may exist. A fragment that is no step's reactant has seldom had such a start.", "Of 161 random states and tops on covered faces, a search twice as long from another seed found one lower by over 0.1 eV for 29 (18%), by 1.12 eV at most, and only a higher one for 25. It found one for 1 of the 2 that had none.", "In 14 random cases with no spin in the narrower cells, VASP's r²SCAN+rVV10 gave the saddles' heights over their two ends within 0.008 eV of this program's on average (1.0% of their mean size), and 0.04 eV at worst."], "outcome": "The top is a saddle that was converged on DFT's forces, with a negative curvature along its mode. DFT relaxations from its two sides gave the structures before and after it. Those could stop at 0.05 eV/Å, so either may be a shelf and no true minimum.", "top_above_the_reactants_eV": {"covered": {"r²SCAN+rVV10": 1.93, "optB88-vdW": 2.13, "RPBE": 2.67}, "clean": {"rev-vdW-DF2": 0.63, "r²SCAN+rVV10": 0.76, "optB88-vdW": 0.67, "RPBE": 0.63}}, "top_above_the_products_eV": {"covered": {"r²SCAN+rVV10": 2.43, "optB88-vdW": 2.77, "RPBE": 2.9}, "clean": {"rev-vdW-DF2": 1.02, "r²SCAN+rVV10": 1.2, "optB88-vdW": 1.01, "RPBE": 1.2}}, "reaction_energy_eV": {"covered": {"r²SCAN+rVV10": -0.5, "optB88-vdW": -0.64, "RPBE": -0.22, "signs": "agree"}, "clean": {"rev-vdW-DF2": -0.39, "r²SCAN+rVV10": -0.44, "optB88-vdW": -0.34, "RPBE": -0.58}}, "rise_of_the_top_from_the_clean_face_eV": {"r²SCAN+rVV10": 0.3, "optB88-vdW": 0.94, "RPBE": 0.72, "signs": "agree"}, "rates": {"about": "By transition-state theory, at kT/h over the highest in free energy of the top and the two sides, with no tunnelling, diffusion or count of equivalent paths. Where two fragments meet, a constant is per site, and is to be multiplied by both coverages. The adsorbate's atoms vibrate harmonically on a rigid slab, with imaginary modes and those under 50 cm⁻¹ raised to that, which understates the entropy of what is loosely bound. They leave out the layer's own vibrations and the entropy of its arrangements.", "°C": [200, 300, 400], "forward": {"rev-vdW-DF2_zero_point_change_to_the_top_eV": -0.04, "rev-vdW-DF2_prefactor_over_the_top_at_300_°C_per_s": "2.7e+12", "log10_rate_constant_per_s": {"rev-vdW-DF2": [-10.1, -6.1, -3.3], "r²SCAN+rVV10": [-7.7, -4.2, -1.7], "optB88-vdW": [-9.9, -5.9, -3.2], "RPBE": [-15.7, -10.7, -7.2], "range": [8.0, 6.5, 5.5], "range_without_RPBE": [2.4, 1.9, 1.6]}}, "backward": {"rev-vdW-DF2_zero_point_change_to_the_top_eV": -0.05, "rev-vdW-DF2_prefactor_over_the_top_at_300_°C_per_s": "6.7e+12", "log10_rate_constant_per_s": {"rev-vdW-DF2": [-13.8, -9.1, -5.8], "r²SCAN+rVV10": [-12.6, -8.1, -4.9], "optB88-vdW": [-16.2, -11.1, -7.5], "RPBE": [-17.6, -12.2, -8.5], "range": [5.0, 4.1, 3.6], "range_without_RPBE": [3.6, 3.0, 2.6]}}}, "in_rev-vdW-DF2": {"apart": {"Al(acac)*": "Al to 1 Al; Al to a spectator's O (×2)", "Al*": "Al to 4 Al and 1 Cu; Al to a spectator's O (×3)", "acac*": "O to 1 Al (×2)"}, "along_the_path": {"before": {"eV_against_the_top_on_the_structures_mesh": -1.61, "parting_Al1–O15_Å": 1.88, "bonded": "Al to 4 Al and 1 Cu; O to 1 Al; Al to a spectator's O"}, "top": {"eV_against_the_top_on_the_structures_mesh": 0.0, "parting_Al1–O15_Å": 2.85, "bonded": "Al to 4 Al and 2 Cu; O to 1 Al (×2); Al to a spectator's O"}, "after": {"eV_against_the_top_on_the_structures_mesh": 0.0, "parting_Al1–O15_Å": 3.02, "bonded": "Al to 4 Al and 2 Cu; O to 1 Al (×2); Al to a spectator's O"}}, "at_the_top": {"bonds_to_the_slab_Å": {"Al1–Cu(s)": [2.29, 2.56], "Al1–Al(s)": [2.59, 2.77, 2.83, 2.87], "O7–Al(s)": [1.86], "O15–Al(s)": [1.81]}, "own_bonds_Å": {"C2–C6": 1.5, "C6–O7": 1.28, "C6–C8": 1.41, "C8–C10": 1.4, "C10–C11": 1.5, "C10–O15": 1.29}, "bader_charge_e": 0.16, "bader_charges_e": {"Al1": 1.1, "C2": 0.01, "C6": 0.78, "O7": -1.31, "C8": -0.04, "C10": 0.74, "C11": 0.01, "O15": -1.35}, "work_function_eV": {"the_layer_alone": 4.5, "with_it": 3.69}, "wavenumbers_cm-1": "34 49 63 103 119 145 152 170 178 198 226 289 303 367 369 430 498 534 615 636 787 933 941 997 1007 1013 1032 1195 1256 1339 1348 1382 1413 1417 1427 1439 1516 1534 2925 2942 2994 2997 3053 3054 3112", "to_the_nearest_spectators_Å": ["Al1–O(l) 1.88", "O7–O(l) 2.57", "O15–O(l) 2.86"], "structure_Å": "Al1 0.00 0.00 -1.04; C2 3.46 -0.49 2.81; H3 3.22 -0.96 3.77; H4 4.27 0.25 2.94; H5 3.86 -1.26 2.12; C6 2.28 0.17 2.16; O7 2.51 0.86 1.11; C8 0.99 0.01 2.69; H9 0.89 -0.66 3.54; C10 -0.17 0.68 2.27; C11 -1.50 0.36 2.89; H12 -1.40 -0.28 3.78; H13 -2.03 1.29 3.13; H14 -2.10 -0.18 2.13; O15 -0.20 1.56 1.33; Al(s) -0.92 0.00 -3.76; Cu(s) -1.51 1.77 -2.10; Cu(s) 1.48 -0.68 -2.65; Al(s) -2.03 -1.59 -1.36; Al(s) 0.03 2.62 -0.12; Al(s) 2.66 0.93 -0.75; O(l) -0.54 -1.63 -0.29; O(l) 3.66 -0.71 -0.56; O(l) -0.47 4.20 0.27"}}, "doubts": ["Some of these results are doubtful; see the notes after them."], "notes_on_the_results": {"doubts": ["Al(acac)*, with the layer, moves an atom of the slab by about 1.79 Å, so it doesn't simply lie on the face as that was cut.", "Al(acac)* on the clean face moves an atom of the slab by 0.81 Å, so it doesn't simply lie on the face as that was cut.", "Al*, with the layer, moves an atom of the slab by about 2.2 Å, so it doesn't simply lie on the face as that was cut.", "acac*, with the layer, moves an atom of the slab by about 2.3 Å, so it doesn't simply lie on the face as that was cut.", "acac* on the clean face moves an atom of the slab by 0.8 Å, so it doesn't simply lie on the face as that was cut.", "On a rigid slab the saddle has no imaginary mode, so its lowest one is left out of the rates.", "The top, with the layer, moves an atom of the slab by about 2.04 Å, so it doesn't simply lie on the face as that was cut.", "The clean face's top moves an atom of the slab by 0.85 Å, so it doesn't simply lie on the face as that was cut.", "The way on from there wasn't followed, so the barrier may be too low."]}, "run_times": ["a search for a fragment's layers with the learned potential PET-MAD (120 atoms): 2,505 s on 16 vCPUs (AMD EPYC).", "anneals by molecular dynamics, and relaxations with a learned potential, and not DFT (104 atoms): 102 s on one shared H100.", "relaxations with a learned potential, and not DFT (104 atoms): 1 s on one shared H100.", "rev-vdW-DF2 relaxation of a slab in our DFT code, 5 runs (104 atoms): 111 to 190 s each on 16 vCPUs (AMD EPYC).", "rev-vdW-DF2 single point on a slab in our DFT code, with a search for lower electronic states, 4 runs (104 to 119 atoms): 48 to 611 s each on 16 vCPUs (AMD EPYC, Intel Xeon).", "a search for a fragment's poses with the learned potential PET-MAD (103 atoms): 933 s on 16 vCPUs (AMD EPYC).", "a search for a step's saddles with the learned potential PET-MAD, 2 runs (103 to 119 atoms): 2,567 to 4,758 s each on 16 vCPUs (AMD EPYC).", "a search for a fragment's poses among spectators with the learned potential PET-MAD (119 atoms): 662 s on 16 vCPUs (AMD EPYC).", "rev-vdW-DF2 search for a saddle and its ends in our DFT code, with the learned potential PET-MAD choosing the steps (119 atoms): 1,598 s on 16 vCPUs (AMD EPYC).", "r²SCAN+rVV10 single point on a slab in our DFT code, with a search for lower electronic states, 2 runs (104 to 119 atoms): 189 to 380 s each on 16 vCPUs (AMD EPYC, Intel Xeon).", "optB88-vdW single point on a slab in our DFT code, with a search for lower electronic states, 2 runs (104 to 119 atoms): 54 to 93 s each on 16 vCPUs (AMD EPYC, Intel Xeon).", "RPBE single point on a slab in our DFT code, with a search for lower electronic states, 2 runs (104 to 119 atoms): 38 to 236 s each on 16 vCPUs (AMD EPYC, Intel Xeon).", "rev-vdW-DF2 force constants of an adsorbate by finite differences in our DFT code, 3 runs (119 atoms): 856 to 4,151 s each on 16 vCPUs (AMD EPYC, Intel Xeon)."]}